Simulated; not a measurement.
{"formula": "Y2MnAl3", "space_group": "P6_3/mmc", "property": "electric field gradients and quadrupole couplings", "method": {"name": "r²SCAN", "program": "dft", "known_error": "In our tests on 74 crystals, none a known magnet or with a U, 83 quadrupole couplings lay typically 10% from the measured ones, but small ones can be far off, and in four salts with nearly degenerate d orbitals Fe's Mössbauer splittings were mostly 1.6 to 3 times too large."}, "notes": ["The gradients are for atoms at rest. Vzz is the tensor's principal value of largest size. A coupling is the size of eQVzz/h, for the isotope's tabulated quadrupole moment Q (Stone, IAEA, INDC(NDS)-0833, 2021).", "The gradients are those of the magnetic state, whose order, uneven filling of the orbitals or slight distortion can give a site a gradient or an asymmetry that the structure's symmetry forbids. Where it makes a site's atoms differ, the largest is given. An NQR line leaves out the hyperfine field of that order, which would split it.", "The remaining notes are on the crystal's structure and ground state.", "r²SCAN can give a metal moments that are too large, or that the real one lacks, and can choose the wrong order."], "caution": "Some of these results are doubtful; see the notes after them.", "values": {"sites": {"Y": {"Vzz_1e21_V_per_m2": 2.96, "asymmetry": 0.0}, "Mn": {"Vzz_1e21_V_per_m2": 0.56, "asymmetry": 0.0, "isotope": "55Mn", "quadrupole_coupling_size_MHz": 4.47, "highest_NQR_line_MHz": 1.34}, "Al": {"Vzz_1e21_V_per_m2": -1.62, "asymmetry": 0.45, "Vzz_axis": "along c", "isotope": "27Al", "quadrupole_coupling_size_MHz": 5.75, "highest_NQR_line_MHz": 1.66}}}, "structure": {"cell": {"a": 5.611, "c": 8.861}, "sites": [["Y", "4f", "1/3", "2/3", 0.061], ["Mn", "2a", 0, 0, 0], ["Al", "6h", 0.8323, 0.6646, 0.25]], "relaxed_in": "r²SCAN", "starting_structure": "a calculated one from the Alexandria database"}, "ground_state": {"method": "r²SCAN", "program": "dft", "energy_above_hull_meV_per_atom": 0, "magnetic_order": "ferromagnetic"}, "notes_on_the_results": {"notes": ["By Löwdin's projections, Al's p orbital along the axis of Vzz holds 0.99 electrons, and the two across it 0.77 each on average. These counts move charge from anions to cations, so they compare only between sites with like neighbours, and to about 0.03 electron. In our tests such counts followed large changes of a gradient, but not always those of about 10%.", "At Y and Mn, a coarser mesh of k-points may change the gradient by up to a quarter, or by 0.04 × 10²¹ V/m² where it is small."]}, "run_times": {"this_property": ["r²SCAN single point with electric field gradients, 2 runs (12 atoms, spin-polarised): 17 s (486 k-points) and 25 s (1,008 k-points) on 16 vCPUs (AMD EPYC).", "r²SCAN single point (12 atoms, 600 k-points, spin-polarised): 22 s on 16 vCPUs (AMD EPYC).", "Together these used 17 vCPU-minutes."]}}